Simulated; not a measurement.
{"formula": "CsLiUCl6", "space_group": "P312", "property": "magnetic ground state among collinear orders", "method": {"name": "r²SCAN+U (U = 1 eV on uranium)", "program": "dft", "known_error": "On oxides and halides of Ce and uranium we have tested it on only two measured magnets, which are too few to give its error."}, "notes": ["The moments are spins alone, and a site's is that within a sphere whose radius is about 0.4 of its atom's shortest bond.", "The values with spin–orbit coupling rest on a further run, with no atom moved and the spins started along c. All the others leave it out. A small change in an actinide's spin doesn't show that the coupling matters little.", "The moments on uranium are the spins alone, without the orbital moment, which opposes the spin and is usually as large or larger. The real moments on uranium, and their order, may be quite different, or they may vanish.", "In our tests on UO₂, CeO₂ and CeF₃, the gap in r²SCAN+U was about 1 to 3 eV too narrow (against the measured gaps in Chen and Kaltsoyannis, J. Phys. Chem. C 126, 11426, 2022; Lukens et al., Chemical Science, 2023; and Itoh et al., Journal of Luminescence, 2009).", "With spin–orbit coupling a gap in r²SCAN+U is usually too narrow, so it needn't be nearer the real one than the gap without."], "caution": "Some of these results are doubtful; see the notes after them.", "values": {"magnetic_order": "ferromagnetic", "kind_of_order_is_decided_in_this_method": false, "net_moment_μB_per_formula_unit": 2.0, "magnetisation_T": 0.074, "site_moments_μB": {"U": 1.89}, "with_spin_orbit": {"sizes_of_spin_moments_μB": {"U": 1.77}, "net_spin_moment_μB_per_formula_unit": 1.9}, "without_it_on_the_same_k_points": {"sizes_of_spin_moments_μB": {"U": 1.89}, "net_spin_moment_μB_per_formula_unit": 2.0}, "list_of_orders": [{"order": "parallel spins", "energy_meV_per_magnetic_atom": 0}, {"order": "spins opposed in none of the U–U pairs at 6.77 Å and all at 7.89 Å", "energy_meV_per_magnetic_atom": 0.0}, {"order": "spins opposed in 2/3 of the U–U pairs at 6.77 Å and all at 7.89 Å", "energy_meV_per_magnetic_atom": 0.2}, {"order": "spins opposed in 2/3 of the U–U pairs at 6.77 Å and none at 7.89 Å", "energy_meV_per_magnetic_atom": 0.2}]}, "structure": {"cell": {"a": 6.77, "c": 7.887}, "sites": [["Cs", "1a", 0, 0, 0], ["Li", "1d", "1/3", "2/3", 0.5], ["U", "1f", "2/3", "1/3", 0.5], ["Cl", "6l", 0.3693, -0.0033, 0.3076]], "relaxed_in": "r²SCAN+U (U = 1 eV on uranium)", "starting_structure": "a calculated one from the Alexandria database"}, "ground_state": {"method": "r²SCAN+U", "program": "dft", "energy_above_hull_meV_per_atom": 18}, "notes_on_the_results": {"notes": ["By their coarse meshes of k-points, the list's energies can be several meV off.", "The lowest orders that were compared lie within 1 meV per magnetic atom of each other, so in this method the crystal would order only below about 10 K, if at all, unless other pairs of spins couple more strongly.", "The magnetic order is undecided, since the lowest states are too close to rank with confidence. One of them has opposed spins and no net moment, and the values are for another.", "This is the lowest state found from five collinear starts. The list's distances and energies, per U, are from rougher runs with fewer k-points, on the structure relaxed from parallel spins. With the full k-points, and relaxed only where that promised a gain, the best other state lies within 0.1 meV per U of it. The list leaves out the state without moments, which lies at +1188.", "The electrons with a U may settle in several states, and this is the lowest that a search found in this cell."]}}